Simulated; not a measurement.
{"formula": "CaNi2Ge2", "space_group": "I4/mmm", "property": "electron–phonon coupling and superconductivity", "method": {"name": "Harmonic phonons and their coupling to the electrons by linear response in r²SCAN, without spin–orbit coupling, and then the isotropic Eliashberg equations, with an assumed μ* of 0.13, the conventional value (arXiv:cond-mat/9604124), which we take at the phonons' root mean square energy", "program": "dft", "known_error": "In our tests on 39 superconductors it gave 0.3 to 5.5 times the measured transition temperature, and typically 1.3 times, on 20 its λ was typically 1.5 times the value inferred from experiment, and a few metals that hardly superconduct, or don't, got transitions of up to 12 K."}, "notes": ["The mesh of phonons stands for a supercell 11 Å wide. The electrons' smearing of 0.4 eV, with which the phonons were calculated, can hide a weak charge-density wave. For the sums over the Fermi surface, the phonons and their coupling were interpolated onto a much denser mesh.", "Spin fluctuations are left out, and if they are strong here they would lower the transition, or remove it.", "In our test, V and two compounds of Ni got three to five times their measured transitions, and other crystals that are rich in V, Cr or Ni may too.", "Our own script gets the gap at 0 K, which is Δ and not 2Δ, from the isotropic transition by Mitrović's fit, the coherence length from that gap, and the penetration depth from λ and the plasma energy, as means over directions for a crystal without defects."], "caution": "Some of these results are doubtful; see the notes after them.", "values": {"electron_phonon_coupling_lambda": 0.43, "lambda_by_the_element_that_moves": {"Ca": 0.05, "Ni": 0.19, "Ge": 0.19}, "three_lowest_branches_share_of_lambda_percent": 50, "most_strongly_coupled_share_of_the_zone_that_gives_half_of_lambda_percent": 39, "superconducting_temperature_K": 0.38, "superconducting_temperature_at_other_mu_star_K": {"0.10": 0.8, "0.16": 0.14}, "superconducting_temperature_anisotropic_K": 0.45, "superconducting_temperature_by_mcmillans_formula_K": 0.44, "superconducting_temperature_by_allen_and_dynes_formula_K": 0.45, "superconducting_gap_meV": 0.057, "london_penetration_depth_nm": 44, "coherence_length_nm": 1400, "sommerfeld_coefficient_with_phonon_enhancement_mJ_per_K2_per_mol_of_formula_units": 9.8, "states_of_both_spins_at_fermi_level_per_eV_per_atom": 0.58, "plasma_energy_eV": 5.3, "root_mean_square_fermi_speed_1e6_m_per_s": 0.55, "coupling_weighted_logarithmic_mean_phonon_energy_meV": 13, "coupling_weighted_root_mean_square_phonon_energy_meV": 17, "lambda_times_mean_square_phonon_energy_meV2": 130, "phonon_energy_below_which_half_of_lambda_lies_meV": 13, "highest_phonon_energy_meV": 32}, "structure": {"cell": {"a": 4.044, "c": 9.999}, "sites": [["Ca", "2a", 0, 0, 0], ["Ni", "4d", 0, 0.5, 0.25], ["Ge", "4e", 0, 0, 0.3683]], "relaxed_in": "r²SCAN", "starting_structure": "a calculated one from the Materials Project"}, "ground_state": {"method": "r²SCAN", "program": "dft", "energy_above_hull_meV_per_atom": 0, "magnetic_order": "none"}, "notes_on_the_results": {"notes": ["The anisotropic transition temperature is from equations that let the gap vary over the Fermi surface, and follow the density of states away from the Fermi level. At a quarter of that temperature, the middle 90% of the states at the Fermi level have gaps of 0.044 to 0.089 meV, a spread of 70% of their mean. With a transition under 1 K, that spread is unsure, and isn't among the values.", "With an eighth of the points on the mesh for the Fermi surface, λ comes out within 1%, and the transition within 0.1 K. The full mesh's density of states is within 3% of the converged one. The phonons' own mesh wasn't refined. At q = (0.5, 0, 0.5) in the reciprocal axes of the cell that is given, where a distortion would double the primitive cell, the phonons are merely interpolated, so an instability there could be missed."]}, "run_times": {"this_property": ["r²SCAN single point, 2 runs (5 atoms): 5 s (128 k-points) and 10 s (1,125 k-points) on 4 vCPUs (Intel Xeon).", "r²SCAN relaxation (5 atoms, 512 k-points, 5 steps): 13 s on 4 vCPUs (Intel Xeon).", "r²SCAN DFPT electron–phonon coupling with its ground state, Boltzmann resistivity and Eliashberg equations (5 atoms, 432 k-points, 16-point q-mesh, 8,192-point fine k- and q-mesh): 48 min on 16 vCPUs (Intel Xeon).", "Together these used 13 vCPU-hours."]}}